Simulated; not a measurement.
{"formula": "C38H30S2", "space_group": "P-1", "property": "electric field gradients and quadrupole couplings", "method": {"name": "r²SCAN+rVV10", "program": "dft", "known_error": "In our tests on 74 crystals, 83 quadrupole couplings of various elements lay typically 10% from the measured ones, and within 25% four times in five, though small ones can be far off."}, "notes": ["The gradients are for atoms at rest. Vzz is the tensor's principal value of largest size. A coupling is the size of eQVzz/h, for the isotope's tabulated quadrupole moment Q (Stone, IAEA, INDC(NDS)-0833, 2021). A site's number counts its element's sites in the structure's order.", "Our tests had no ²H. Where water or a CH₃, NH₃ or NH₄ group turns, a measured coupling is an average, and can be far smaller."], "caution": "Some of these results are doubtful; see the notes after them.", "values": {"sites": {"C1": {"Vzz_1e21_V_per_m2": 2.33, "asymmetry": 0.61}, "C2": {"Vzz_1e21_V_per_m2": 2.79, "asymmetry": 0.11}, "C3": {"Vzz_1e21_V_per_m2": 1.96, "asymmetry": 0.73}, "C4": {"Vzz_1e21_V_per_m2": 2.62, "asymmetry": 0.15}, "C5": {"Vzz_1e21_V_per_m2": 0.6, "asymmetry": 0.71}, "C6": {"Vzz_1e21_V_per_m2": 1.73, "asymmetry": 0.39}, "C7": {"Vzz_1e21_V_per_m2": 1.41, "asymmetry": 0.88}, "C8": {"Vzz_1e21_V_per_m2": 2.83, "asymmetry": 0.36}, "C9": {"Vzz_1e21_V_per_m2": 2.6, "asymmetry": 0.12}, "C10": {"Vzz_1e21_V_per_m2": 2.8, "asymmetry": 0.35}, "C11": {"Vzz_1e21_V_per_m2": 2.27, "asymmetry": 0.3}, "C12": {"Vzz_1e21_V_per_m2": 0.59, "asymmetry": 0.43}, "C13": {"Vzz_1e21_V_per_m2": 2.21, "asymmetry": 0.38}, "C14": {"Vzz_1e21_V_per_m2": 3.34, "asymmetry": 0.26}, "C15": {"Vzz_1e21_V_per_m2": 0.76, "asymmetry": 0.25}, "C16": {"Vzz_1e21_V_per_m2": 2.74, "asymmetry": 0.16}, "C17": {"Vzz_1e21_V_per_m2": 1.77, "asymmetry": 0.33}, "C18": {"Vzz_1e21_V_per_m2": -2.23, "asymmetry": 0.46}, "C19": {"Vzz_1e21_V_per_m2": -2.31, "asymmetry": 0.1}, "H1": {"Vzz_1e21_V_per_m2": 2.91, "asymmetry": 0.07, "isotope": "2H", "quadrupole_coupling_size_MHz": 0.201, "highest_NQR_line_MHz": 0.154}, "H2": {"Vzz_1e21_V_per_m2": 2.8, "asymmetry": 0.03, "isotope": "2H", "quadrupole_coupling_size_MHz": 0.193, "highest_NQR_line_MHz": 0.146}, "H3": {"Vzz_1e21_V_per_m2": 2.76, "asymmetry": 0.04, "isotope": "2H", "quadrupole_coupling_size_MHz": 0.191, "highest_NQR_line_MHz": 0.145}, "H4": {"Vzz_1e21_V_per_m2": 2.89, "asymmetry": 0.06, "isotope": "2H", "quadrupole_coupling_size_MHz": 0.199, "highest_NQR_line_MHz": 0.153}, "H5": {"Vzz_1e21_V_per_m2": 2.8, "asymmetry": 0.04, "isotope": "2H", "quadrupole_coupling_size_MHz": 0.194, "highest_NQR_line_MHz": 0.147}, "H6": {"Vzz_1e21_V_per_m2": 2.79, "asymmetry": 0.03, "isotope": "2H", "quadrupole_coupling_size_MHz": 0.193, "highest_NQR_line_MHz": 0.146}, "H7": {"Vzz_1e21_V_per_m2": 2.8, "asymmetry": 0.04, "isotope": "2H", "quadrupole_coupling_size_MHz": 0.193, "highest_NQR_line_MHz": 0.147}, "H8": {"Vzz_1e21_V_per_m2": 2.92, "asymmetry": 0.08, "isotope": "2H", "quadrupole_coupling_size_MHz": 0.202, "highest_NQR_line_MHz": 0.155}, "H9": {"Vzz_1e21_V_per_m2": 2.87, "asymmetry": 0.08, "isotope": "2H", "quadrupole_coupling_size_MHz": 0.199, "highest_NQR_line_MHz": 0.153}, "H10": {"Vzz_1e21_V_per_m2": 2.82, "asymmetry": 0.04, "isotope": "2H", "quadrupole_coupling_size_MHz": 0.195, "highest_NQR_line_MHz": 0.148}, "H11": {"Vzz_1e21_V_per_m2": 2.78, "asymmetry": 0.03, "isotope": "2H", "quadrupole_coupling_size_MHz": 0.192, "highest_NQR_line_MHz": 0.145}, "H12": {"Vzz_1e21_V_per_m2": 2.9, "asymmetry": 0.07, "isotope": "2H", "quadrupole_coupling_size_MHz": 0.2, "highest_NQR_line_MHz": 0.154}, "H13": {"Vzz_1e21_V_per_m2": 2.78, "asymmetry": 0.03, "isotope": "2H", "quadrupole_coupling_size_MHz": 0.192, "highest_NQR_line_MHz": 0.146}, "H14": {"Vzz_1e21_V_per_m2": 2.89, "asymmetry": 0.07, "isotope": "2H", "quadrupole_coupling_size_MHz": 0.2, "highest_NQR_line_MHz": 0.153}, "H15": {"Vzz_1e21_V_per_m2": 2.77, "asymmetry": 0.02, "isotope": "2H", "quadrupole_coupling_size_MHz": 0.192, "highest_NQR_line_MHz": 0.145}, "S": {"Vzz_1e21_V_per_m2": -19.9, "asymmetry": 0.94, "Vzz_axis": "at 90° to its shortest bond (to C)", "isotope": "33S", "quadrupole_coupling_size_MHz": 33.3, "highest_NQR_line_MHz": 19.0}}}, "structure": {"cell": {"a": 6.643, "b": 7.882, "c": 12.85, "alpha": 83.31, "beta": 90.87, "gamma": 83.2}, "sites": [["C", "2i", 0.0309, 0.0262, 0.1933], ["C", "2i", 0.0552, 0.7381, 0.9473], ["C", "2i", 0.0772, 0.1233, 0.098], ["C", "2i", 0.1509, 0.9307, 0.7591], ["C", "2i", 0.18, 0.5134, 0.2158], ["C", "2i", 0.1959, 0.8861, 0.2228], ["C", "2i", 0.2117, 0.7652, 0.3194], ["C", "2i", 0.2135, 0.5868, 0.3164], ["C", "2i", 0.2371, 0.6949, 0.8979], ["C", "2i", 0.2307, 0.8279, 0.417], ["C", "2i", 0.2328, 0.4771, 0.4097], ["C", "2i", 0.2424, 0.0152, 0.4236], ["C", "2i", 0.248, 0.7129, 0.5086], ["C", "2i", 0.2483, 0.5368, 0.5068], ["C", "2i", 0.2668, 0.4139, 0.6054], ["C", "2i", 0.2841, 0.7904, 0.8052], ["C", "2i", 0.2713, 0.0447, 0.067], ["C", "2i", 0.3339, 0.8995, 0.1448], ["C", "2i", 0.4123, 0.0646, 0.9919], ["H", "2i", 0.0196, 0.6645, 0.0198], ["H", "2i", 0.0312, 0.566, 0.1808], ["H", "2i", 0.0946, 0.0925, 0.4091], ["H", "2i", 0.1904, 0.0064, 0.6879], ["H", "2i", 0.2423, 0.4813, 0.6745], ["H", "2i", 0.1561, 0.3222, 0.6042], ["H", "2i", 0.1821, 0.374, 0.23], ["H", "2i", 0.23, 0.3406, 0.4066], ["H", "2i", 0.2643, 0.7621, 0.5834], ["H", "2i", 0.2982, 0.0356, 0.501], ["H", "2i", 0.2927, 0.5425, 0.1573], ["H", "2i", 0.3429, 0.5868, 0.9322], ["H", "2i", 0.344, 0.0672, 0.3651], ["H", "2i", 0.4272, 0.7557, 0.7688], ["H", "2i", 0.4177, 0.3409, 0.6134], ["S", "2i", 0.4308, 0.2097, 0.8807]], "relaxed_in": "r²SCAN+rVV10", "starting_structure": "a measured one from the Crystallography Open Database"}, "ground_state": {"method": "r²SCAN+rVV10", "program": "dft", "energy_above_hull_meV_per_atom": 147, "magnetic_order": "none"}, "notes_on_the_results": {"notes": ["By Löwdin's projections, S's p orbital along the axis of Vzz holds 1.72 electrons, and the two across it 1.15 each on average. These counts move charge from anions to cations, so they compare only between sites with like neighbours, and to about 0.03 electron. In our tests such counts followed large changes of a gradient, but not always those of about 10%.", "Where the asymmetry is near 1, Vzz's sign and axis say little.", "The remaining notes are on the crystal's structure and ground state.", "Its volume ends 7% smaller and its cell's a ends 6% shorter than in the measured structure from which it began. The calculation leaves out thermal and zero-point expansion.", "In our tests on crystals of molecules, so narrow a gap in r²SCAN+rVV10 was typically 25 to 40% narrower than HSE06's, which may itself be too narrow."]}, "run_times": {"this_property": ["r²SCAN+rVV10 single point with electric field gradients (70 atoms, 60 k-points): 35 s on 16 vCPUs (Intel Xeon).", "r²SCAN+rVV10 single point (70 atoms, 60 k-points): 44 s on 16 vCPUs (Intel Xeon).", "Together these used 21 vCPU-minutes."]}}